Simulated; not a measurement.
{"formula": "ZnSb2O4", "space_group": "P4_2/mbc", "property": "electric field gradients and quadrupole couplings", "method": {"name": "r²SCAN", "program": "dft", "known_error": "In our tests on 74 crystals, 83 quadrupole couplings of various elements lay typically 10% from the measured ones, and within 25% four times in five, though small ones can be far off."}, "notes": ["The gradients are for atoms at rest. Vzz is the tensor's principal value of largest size. A coupling is the size of eQVzz/h, for the isotope's tabulated quadrupole moment Q (Stone, IAEA, INDC(NDS)-0833, 2021). A site's number counts its element's sites in the structure's order.", "Spin–orbit coupling is left out, which can move the gradients at and beside Sb. In our tests it moved some heavy elements' by next to nothing, and Bi's in Bi₂Se₃ by over half.", "The remaining notes are on the crystal's structure and ground state.", "The gap in r²SCAN is typically 20 to 30% too narrow, by our tests."], "caution": "Some of these results are doubtful; see the notes after them.", "structure": {"cell": {"a": 8.559, "c": 5.949}, "sites": [["Zn", "4d", 0, 0.5, 0.25], ["Sb", "8h", 0.1633, 0.1782, 0], ["O", "8g", 0.1806, 0.6806, 0.25], ["O", "8h", 0.138, 0.4043, 0]], "relaxed_in": "r²SCAN", "starting_structure": "a measured one from the Crystallography Open Database"}, "values": {"sites": {"Zn": {"Vzz_1e21_V_per_m2": 5.11, "asymmetry": 0.03, "isotope": "67Zn", "quadrupole_coupling_size_MHz": 15.1, "highest_NQR_line_MHz": 4.52}, "Sb": {"Vzz_1e21_V_per_m2": -38.1, "asymmetry": 0.1, "Vzz_axis": "at right angles to c", "isotope": "121Sb", "quadrupole_coupling_size_MHz": 501, "highest_NQR_line_MHz": 150}, "O1": {"Vzz_1e21_V_per_m2": 8.89, "asymmetry": 0.81, "isotope": "17O", "quadrupole_coupling_size_MHz": 5.5, "highest_NQR_line_MHz": 1.5}, "O2": {"Vzz_1e21_V_per_m2": 6.81, "asymmetry": 0.21, "isotope": "17O", "quadrupole_coupling_size_MHz": 4.22, "highest_NQR_line_MHz": 1.25}}}, "ground_state": {"method": "r²SCAN", "program": "dft", "energy_above_hull_meV_per_atom": 0, "magnetic_order": "none"}, "notes_on_the_results": {"notes": ["Among the atoms of Sb, Vzz lies along 4 different directions.", "By Löwdin's projections, Sb's p orbital along the axis of Vzz holds 0.89 electrons, and the two across it 0.54 each on average. These counts move charge from anions to cations, so they compare only between sites with like neighbours, and to about 0.03 electron. In our tests such counts followed large changes of a gradient, but not always those of about 10%.", "Where the asymmetry is near 1, Vzz's sign and axis say little.", "The remaining notes are on the crystal's structure and ground state.", "Learned potentials relaxed some other structures of this formula and put them higher, and DFT didn't calculate them, so one may still be lower."]}, "run_times": {"this_property": ["r²SCAN single point with electric field gradients (28 atoms, 90 k-points): 24 s on 4 vCPUs (AMD EPYC).", "r²SCAN single point (28 atoms, 90 k-points): 34 s on 4 vCPUs (AMD EPYC).", "Together these used 3.9 vCPU-minutes."]}}